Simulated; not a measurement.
{"formula": "NiCu", "space_group": "Cm", "property": "magnetic moments under pressure", "method": {"name": "r²SCAN, from cells of slightly less and more volume with the shape and atoms relaxed, at 0 K", "program": "dft", "known_error": "In our tests of r²SCAN on three strongly magnetic metals, the net moment's fall with pressure was within 12% of the measured one in two of them, but three times too small in YFe₂, and in 29 crystals whose d ln m/d ln V was 1 or more, another meta-GGA found no magnetic order in half, and typically differed by a factor of two in the rest."}, "notes": ["The remaining notes are on the crystal's structure and ground state.", "r²SCAN can give a metal moments that are too large, or that the real one lacks, and can choose the wrong order."], "caution": "The crystal's structure or ground state is in some doubt; see the notes after the results.", "values": {"log_moment_slope_with_log_volume": 2.22, "hydrostatic_bulk_modulus_GPa": 188}, "structure": {"cell": {"a": 9.322, "b": 2.478, "c": 5.893, "beta": 105.48}, "sites": [["Ni", "2a", 0, 0, 0], ["Ni", "2a", 0.0546, 0, 0.6107], ["Ni", "2a", 0.3972, 0, 0.2777], ["Cu", "2a", 0.3348, 0, 0.6661], ["Cu", "2a", 0.6703, 0, 0.3323], ["Cu", "2a", 0.7232, 0, 0.9448]], "relaxed_in": "r²SCAN", "starting_structure": "a calculated one from the Alexandria database"}, "ground_state": {"method": "r²SCAN", "program": "dft", "energy_above_hull_meV_per_atom": 65, "magnetic_order": "antiferromagnetic", "kind_of_order_is_decided_in_this_method": false}, "notes_on_the_results": {"notes": ["With 2% less and more volume (steps of 0.02 in ln V), and the shape and atoms relaxed, in the same magnetic order, the pressure changes by +3.95 and −3.57 GPa, which is a bulk modulus of 188 GPa. Each 1% of volume changes a by 0.36%, b by 0.32% and c by 0.31%, and the angles too.", "The integral of the spin density's size, which is 0.30 μB per atom, changes by −4.47% when squeezed and by +4.40% when stretched, so d ln m/d ln V is 2.22.", "The remaining notes are on the crystal's structure and ground state.", "Another structure of this formula, one from the Materials Project in space group R-3m, lies 26 meV per atom below the crystal.", "The magnetic order is undecided, since the lowest states are too close to rank with confidence."]}, "run_times": {"this_property": ["r²SCAN relaxation in a fixed cell, 9 runs (12 atoms, 672 k-points, spin-polarised): from 60 s (1 step) to 1.9 min (3 steps) on 16 vCPUs (AMD EPYC), summing to 14 min."]}}